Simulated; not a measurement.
{"formula": "RbCu(BF4)2", "space_group": "R-3", "property": "effective masses", "method": {"name": "r²SCAN without spin–orbit coupling or phonons, as the bare bands' conductivity masses, averaged over each edge's carriers at 300 K", "program": "The DFT code and BoltzTraP2 26.3.1"}, "notes": ["A carrier's mass is the harmonic mean over directions.", "The distance to the next band is the least at one k-point, among the states within 0.1 eV of the edge.", "Values are capped at 50 mₑ. A heavier mass is only rough, and the interpolation's noise can make it far too light.", "Coordinates of k are in the reciprocal axes of the conventional cell.", "The remaining notes are on the crystal's structure and ground state.", "r²SCAN puts Cu's and Ag's filled d levels too high, so such a compound's gap is typically 1 to 2 eV too narrow, and can close."], "caution": "Some of these results are doubtful; see the notes after them.", "structure": {"cell": {"a": 4.956, "c": 22.611}, "sites": [["Rb", "3a", 0, 0, 0], ["Cu", "3b", 0, 0, 0.5], ["B", "6c", 0, 0, 0.2443], ["F", "6c", 0, 0, 0.3066], ["F", "18f", -0.0006, 0.2679, 0.2247]], "relaxed_in": "r²SCAN", "starting_structure": "a calculated one from the Alexandria database"}, "values": {"electron_mass_mₑ": 0.73, "electron_masses_by_direction_mₑ": {"in the ab plane": 0.71, "along c": 0.78}, "electron_density_of_states_mass_mₑ": 0.72, "effective_density_of_conduction_states_at_300_K_per_cm3": 1.5e+19, "conduction_bottom_at": "Γ", "distance_to_the_next_conduction_band_eV": 2.86, "hole_mass_mₑ": "over 50", "hole_masses_by_direction_mₑ": {"in the ab plane": "over 50", "along c": "over 50"}, "hole_density_of_states_mass_mₑ": "over 50", "valence_top_at": "zone-boundary point k = (0.5, 0, 0.5)", "distance_to_the_next_valence_band_eV": 0.0}, "ground_state": {"method": "r²SCAN", "program": "dft", "energy_above_hull_meV_per_atom": 53, "magnetic_order": "none"}, "notes_on_the_results": {"notes": ["The valence band comes within 0.02 eV of its top at Γ too.", "Holes, whose edge lies at the zone-boundary point k = (0.5, 0, 0.5): 1700 mₑ in the ab plane and 11000 along c, with a harmonic mean of 2400. Their band comes within 0.02 eV of that edge at Γ, where the gap counts as direct. Their density-of-states mass, with all bands and valleys, is 81 mₑ. At the edge's own wavevector, the next band lies 0.01 eV lower. Among the states within 0.1 eV of the edge, that vertical distance falls to zero.", "The gap of these bands, 2.17 eV, is well under HSE06's with spin–orbit coupling, 4.29, so their edges may be other states than the real ones, or have other shapes.", "A check of the slopes at some points suggests that the interpolation makes the holes about 8% too heavy."], "on_the_method": {"known_error": "We have no test on bands as narrow as its holes', whose masses depend strongly on the functional, and whose real carriers often hop as small polarons."}}, "run_times": {"this_property": ["r²SCAN single point with band energies, 3 runs (12 atoms, 64 k-points): from 15 s (bands at 58 k-points) to 25 s (bands at 86 k-points) on 4 vCPUs (Intel Xeon), summing to 62 s.", "r²SCAN single point with band energies, 2 runs (12 atoms, 64 k-points, bands at 320 k-points): 8 to 12 s each on 16 vCPUs (Intel Xeon).", "BoltzTraP2, band interpolation and Boltzmann transport (12 atoms, 6 bands, 189 irreducible k-points): 6 s on 4 vCPUs (AMD EPYC).", "Together these used 9.9 vCPU-minutes."]}}